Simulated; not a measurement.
{"formula": "Fe2Ga", "space_group": "P-62m", "property": "electric field gradients and quadrupole couplings", "method": {"name": "r²SCAN", "program": "dft", "known_error": "In our tests on 74 crystals, none a known magnet or with a U, 83 quadrupole couplings lay typically 10% from the measured ones, but small ones can be far off, and in four salts with nearly degenerate d orbitals Fe's Mössbauer splittings were mostly 1.6 to 3 times too large."}, "notes": ["The gradients are for atoms at rest. Vzz is the tensor's principal value of largest size. A coupling is the size of eQVzz/h, for the isotope's tabulated quadrupole moment Q (Stone, IAEA, INDC(NDS)-0833, 2021). A site's number counts its element's sites in the structure's order.", "The gradients are those of the magnetic state, whose order, uneven filling of the orbitals or slight distortion can give a site a gradient or an asymmetry that the structure's symmetry forbids. Where it makes a site's atoms differ, the largest is given. An NQR line leaves out the hyperfine field of that order, which would split it.", "The remaining notes are on the crystal's structure and ground state.", "r²SCAN puts the magnetic metals Cr, Fe and Co too low in energy beside many of their compounds, so one that has been made can seem unstable, most of all where that element is among its competing phases.", "r²SCAN can give a metal moments that are too large, or that the real one lacks, and can choose the wrong order."], "caution": "Some of these results are doubtful; see the notes after them.", "structure": {"cell": {"a": 7.151, "c": 2.553}, "sites": [["Fe", "3f", 0.358, 0, 0], ["Fe", "3g", 0.6933, 0, 0.5], ["Ga", "1a", 0, 0, 0], ["Ga", "2d", "1/3", "2/3", 0.5]], "relaxed_in": "r²SCAN", "starting_structure": "a calculated one from the Alexandria database"}, "values": {"sites": {"Fe1": {"Vzz_1e21_V_per_m2": -3.74, "asymmetry": 0.82}, "Fe2": {"Vzz_1e21_V_per_m2": -3.51, "asymmetry": 0.65}, "Ga1": {"Vzz_1e21_V_per_m2": 6.11, "asymmetry": 0.0, "Vzz_axis": "along c (towards a neighbouring Ga)", "isotope": "69Ga", "quadrupole_coupling_size_MHz": 25.3, "highest_NQR_line_MHz": 12.6}, "Ga2": {"Vzz_1e21_V_per_m2": 7.36, "asymmetry": 0.0, "Vzz_axis": "along c (towards a neighbouring Ga)", "isotope": "69Ga", "quadrupole_coupling_size_MHz": 30.4, "highest_NQR_line_MHz": 15.2}}}, "ground_state": {"method": "r²SCAN", "program": "dft", "energy_above_hull_meV_per_atom": 69, "magnetic_order": "ferromagnetic"}, "notes_on_the_results": {"notes": ["By Löwdin's projections, Ga1's p orbital along the axis of Vzz holds 0.79 electrons, and the two across it 1.01 each on average; Ga2's p orbital along the axis of Vzz holds 0.78 electrons, and the two across it 1.00 each on average. These counts move charge from anions to cations, so they compare only between sites with like neighbours, and to about 0.03 electron. In our tests such counts followed large changes of a gradient, but not always those of about 10%.", "At Fe1 and Fe2, a coarser mesh of k-points may change the gradient by up to a quarter, or by 0.04 × 10²¹ V/m² where it is small.", "Where the asymmetry is near 1, Vzz's sign and axis say little.", "The remaining notes are on the crystal's structure and ground state.", "Another structure of this formula, one from Alexandria in space group Pnma, lies 43 meV per atom below the crystal."]}, "run_times": {"this_property": ["r²SCAN single point with electric field gradients, 2 runs (9 atoms, spin-polarised): 55 s (2,025 k-points) and 2.0 min (4,608 k-points) on 16 vCPUs (AMD EPYC).", "r²SCAN single point (9 atoms, 931 k-points, spin-polarised): 2.5 min on 4 vCPUs (AMD EPYC).", "Together these used 56 vCPU-minutes."]}}